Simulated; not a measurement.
{"formula": "Pr2CuO4", "space_group": "Cmce", "property": "band gap", "method": {"name": "HSE06, without phonons or spin–orbit coupling", "program": "our DFT code", "known_error": "In our tests on nine magnetic oxides of copper, HSE06's gap was always wider than the measured one, by 1.4 eV on average."}, "notes": ["HSE06's band edges were sought on its k-mesh, at points where the ground state's bands lie at or near their edges, and where its own levels pointed to a narrower gap. So a place that symmetry doesn't fix is usually taken from those bands, and is only rough.", "Real 4f levels can lie within the gap, and absorb light below it.", "Excitations within a partly filled d shell can absorb light far below this gap.", "Coordinates of k are in the reciprocal axes of the conventional cell.", "The remaining notes are on the crystal's structure and ground state.", "A real form can lie above another if it is made at high pressure or temperature. DFT can also misrank two forms, as r²SCAN puts rutile above anatase, and hcp Co above bcc.", "Pr is calculated as trivalent, with its 4f electrons held in the core, so their moment and levels are left out. Its PAW file is pslibrary's, regenerated with an added f projector that was set by agreement with VASP.", "Pr's filled 4f level can really lie above the anions' bands, and narrow the gap greatly.", "r²SCAN can choose the wrong magnetic order, or give one to a crystal that really has none."], "structure": {"cell": {"a": 5.263, "b": 13.001, "c": 5.446}, "sites": [["Pr", "8f", 0, 0.1382, 0.4875], ["Cu", "4a", 0, 0, 0], ["O", "8e", 0.25, 0.4884, 0.25], ["O", "8f", 0, 0.1843, 0.0537]], "relaxed_in": "r²SCAN", "starting_structure": "a calculated one from the Materials Project"}, "values": {"band_gap_eV": 3.34, "gap_type": "indirect", "valence_top_at": "zone-boundary point k = (0, 0, 0.5)", "conduction_bottom_at": "near k = (0.5, 0, 0.5)", "least_direct_gap_eV": 3.52, "least_direct_gap_at": "near k = (0.53, 0.08, 0.5)", "sizes_of_the_largest_moments_within_atomic_spheres_μB": {"Cu": 0.69}}, "measured": ["Measured on Pr2CuO4 (I4/mmm): ordered moment 0.4 μB (for Cu, neutron scattering).", "Measured on Pr2CuO4 (I4/mmm): ordered moment 0.4 μB (for Cu, at a low temperature, by neutron scattering).", "Measured on Pr2CuO4 (I4/mmm): ordered moment 0.4 μB (for Cu, neutron diffraction)."], "ground_state": {"method": "r²SCAN", "program": "our DFT code", "energy_above_hull_meV_per_atom": 28, "band_gap_eV": 0.92, "magnetic_order_without_4f_moments": "antiferromagnetic"}, "notes_on_the_results": {"notes": ["The remaining notes are on the crystal's structure and ground state.", "The crystal lies 28 meV per atom above another structure of this formula, a measured one (COD 1539848) in space group I4/mmm."]}, "run_times": {"this_property": ["Our DFT code, HSE06 single point with band energies (14 atoms, 36 k-points, bands at 8 k-points, spin-polarised): 5.6 min on 16 vCPUs (AMD EPYC)."]}}